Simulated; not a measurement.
{"reaction": "Fe(iPr-fmd)2 → Fe(iPr-fmd) + iPr-fmd", "what": "Loss of iPr-fmd from bis(N,N'-diisopropylformamidinato)iron as a radical, in the gas", "ligands": {"iPr-fmd": "N,N'-diisopropylformamidinato"}, "about": "Each species is calculated as one uncharged molecule in vacuum, in its lowest form found, whatever its form in a real solid, liquid or vapour. Molecules are chosen to fill series, and some have never been made.", "series": ["Loss of iPr-fmd from M(iPr-fmd)2 as a radical, in the gas", "Loss of X from FeX2 as a radical, in the gas"], "method": {"program": "The DFT code, in Gaussian basis sets, with all electrons and scalar relativity (X2C).", "structures": "Shapes, conformers and spins were searched with the learned potential OrbMol-v2. The lowest few of each spin were then relaxed in PBE0-D3(BJ), which also gave the harmonic vibrations. That used x2c-TZVPPall on C and H, and the energies' basis on other atoms.", "energies": "Single points on those structures, each with a search for lower electronic states, in x2c-TZVPPall (quadruple zeta from K on) with added diffuse functions, and with no counterpoise correction. Open shells are unrestricted, and so is a singlet where that lowers it. Each species has the spin that is lowest in ωB97M-V, which is the main method. ωB97M(2) is a double hybrid. Its second-order term can fail badly for a partly filled d shell, above all in the first row.", "thermal_terms": "An ideal gas at 1 bar, of rigid rotors with PBE0-D3(BJ)'s unscaled harmonic vibrations. The entropy of modes under about 100 cm⁻¹ is damped by Grimme's formula. Only one conformer counts, so entropies and free energies of floppy molecules are rough. All the methods share these terms, and the spin–orbit shift.", "charges_and_bond_orders": "Intrinsic charges and spin populations come from the DFT code's own form of intrinsic atomic orbitals, and bond orders are Wiberg–Mayer indices in similar orbitals.", "spin_orbit_coupling": "Only degenerate radicals' first-order lowering is counted, from their PBE0 orbitals, or for a free atom from the DFT code's built-in PBE atom."}, "check_against_measurements": "This reaction counts as unchecked, as the check had too few cases like it. On 30 measured transition metals' bond enthalpies (nearly all to F, Cl or methyl, and none of them to Zr or Hf), ωB97M-V is off by a mean of 18 kJ/mol (4.8%), and passes the marks that were set beforehand.", "check_of_the_search": "Of 139 random reactions that were searched again, with 2.5 times the effort and other random starts, 0 of 263 species and 2 of 32 saddles came out over 4 kJ/mol lower. The largest fall in a barrier was 41 kJ/mol (13%). The reaction enthalpies moved by a mean of 0.1 kJ/mol (0.04%). That leaves out 1 whose repeat hadn't ended.", "doubts": ["Some of these results are doubtful; see the notes after them."], "products_less_reactants": {"enthalpy_at_298_K_kJ_per_mol": {"ωB97M-V": 422.9, "PBE0-D3(BJ)": 429.0, "r²SCAN-D4": 413.2, "ωB97M(2)": 430.6}, "agreement": "The 4 values agree on its sign. They span 17 kJ/mol, or 4% of ωB97M-V's.", "its_parts_kJ_per_mol": {"ωB97M-V electronic energy": 431.2, "spin–orbit shift": 0.0, "PBE0-D3(BJ) zero-point energy": -7.2, "heating to 298 K": -1.1}, "PBE0-D3(BJ)_entropy_at_298_K_J_per_mol_K": 202, "ωB97M-V_Gibbs_energy_at_1_bar_kJ_per_mol": {"298 K": 363, "500 K": 319, "700 K": 275}, "D3(BJ)_dispersion's_part_of_PBE0's_value_kJ_per_mol": 22.5}, "the_broken_bond_in_PBE0-D3(BJ)": {"ligand": "iPr-fmd", "binds": "by 2 of its 2 possible donor atoms", "distances_Å": {"Fe–N": [2.045, 2.046]}, "sum_of_those_bonds'_orders": 0.68, "ligand's_intrinsic_charge_e": -0.6, "ligand's_Bader_charge_e": -0.65, "electronic_energy_to_part_the_unrelaxed_fragments_kJ_per_mol": 456, "their_relaxation_afterwards_kJ_per_mol": {"the rest": -2, "the ligand": -18}}, "ceilings_on_the_rate": {"method": "A rough ceiling, as no path was searched: the equilibrium constant, times the rate at which the two products would rejoin if every collision of hard spheres 5 Å across did so, and at most kT/h. A barrier to rejoining, a change of spin or the need to line up makes the real rate lower, perhaps by powers of ten. It's the forward rate alone, in the high-pressure limit, so a small molecule at a reactor's pressure can be far slower, and a surface far faster. The rates aren't checked against measurements, and an error of 10 kJ/mol changes one 8-fold at 300 °C. The methods share their entropies, whose error can be tenfold too, and isn't in the spread.", "200 °C": {"log10_of_the_rate_per_s": {"ωB97M-V": -26.2, "PBE0-D3(BJ)": -26.9, "r²SCAN-D4": -25.1, "ωB97M(2)": -27.0}, "spread_across_methods_in_powers_of_ten": 1.9, "in_ωB97M-V": {"set_by": "the products' parting", "ΔH_kJ_per_mol": 421, "log10_of_the_prefactor_of_exp(−ΔH/RT)_per_s": 20.3}}, "300 °C": {"log10_of_the_rate_per_s": {"ωB97M-V": -18.0, "PBE0-D3(BJ)": -18.5, "r²SCAN-D4": -17.1, "ωB97M(2)": -18.7}, "spread_across_methods_in_powers_of_ten": 1.6, "in_ωB97M-V": {"set_by": "the products' parting", "ΔH_kJ_per_mol": 419, "log10_of_the_prefactor_of_exp(−ΔH/RT)_per_s": 20.2}}, "400 °C": {"log10_of_the_rate_per_s": {"ωB97M-V": -12.2, "PBE0-D3(BJ)": -12.7, "r²SCAN-D4": -11.5, "ωB97M(2)": -12.8}, "spread_across_methods_in_powers_of_ten": 1.4, "in_ωB97M-V": {"set_by": "the products' parting", "ΔH_kJ_per_mol": 418, "log10_of_the_prefactor_of_exp(−ΔH/RT)_per_s": 20.2}}}, "species": [{"species": "Fe(iPr-fmd)2", "name": "bis(N,N'-diisopropylformamidinato)iron", "formula": "C14H30FeN4", "spin": "quintet", "⟨S²⟩_in_ωB97M-V": 6.016, "spins_tried": ["singlet", "triplet", "quintet"], "electronic_energies_of_other_low_spins_over_this_one_kJ_per_mol": {"triplet": {"ωB97M-V": 31.9, "PBE0-D3(BJ)": 48.2, "r²SCAN-D4": 21.3, "ωB97M(2)": 5.9}}, "starts_relaxed": {"by the learned potential": 106, "by DFT, until clearly higher": 6}, "in_PBE0-D3(BJ)": {"bonds_to_the_centre": [{"ligand": "iPr-fmd", "count": 2, "binds": "by 2 of its 2 possible donor atoms", "distances_Å": {"Fe–N": [2.045, 2.046]}, "sum_of_those_bonds'_orders": 0.68, "ligand's_intrinsic_charge_e": -0.6}], "angles_degrees": {"N–Fe–N": [66, 130, 140]}, "centre's_charge_e": {"intrinsic": 1.21, "Bader": 1.31}, "centre's_intrinsic_spin_population": 3.68, "dipole_moment_D": 0.01, "highest_filled_level_eV": -5.3, "orbital_gap_eV": 4.81, "zero_point_energy_kJ_per_mol": 1132.6, "entropy_at_298_K_J_per_mol_K": 714, "strongest_harmonic_infrared_bands_[cm⁻¹,km/mol]": [[1373, 283], [1623, 1368], [3009, 231], [3120, 272], [3128, 233]], "atoms_Å": "Fe 0.000 0.000 0.000; C 3.082 2.438 -0.008; C 2.020 2.454 1.080; C 2.547 1.830 2.366; N 0.846 1.753 0.628; C -0.351 2.296 0.655; N -1.345 1.510 0.306; C -2.699 1.988 0.183; C -3.126 1.995 -1.278; C -3.630 1.123 1.019; H 3.988 2.954 0.315; H 2.713 2.917 -0.916; H 3.345 1.406 -0.256; H 1.752 3.500 1.289; H 3.446 2.342 2.716; H 1.794 1.872 3.154; H 2.795 0.780 2.193; H -0.511 3.342 0.953; H -2.748 3.019 0.563; H -3.059 0.985 -1.689; H -2.475 2.642 -1.869; H -4.155 2.343 -1.388; H -4.665 1.459 0.934; H -3.341 1.147 2.071; H -3.576 0.085 0.680; C 2.307 -0.726 -3.103; C 1.015 -1.483 -2.836; C -0.087 -1.033 -3.785; N 0.608 -1.289 -1.468; C 0.346 -2.294 -0.662; N -0.114 -1.973 0.526; C -0.348 -2.955 1.554; C -1.772 -2.830 2.072; C 0.661 -2.790 2.683; H 3.104 -1.076 -2.444; H 2.632 -0.849 -4.138; H 2.159 0.340 -2.913; H 1.199 -2.555 -3.004; H -1.003 -1.600 -3.613; H -0.310 0.024 -3.619; H 0.211 -1.161 -4.828; H 0.503 -3.340 -0.964; H -0.221 -3.959 1.121; H -2.492 -2.983 1.267; H -1.971 -3.559 2.861; H -1.932 -1.829 2.481; H 0.576 -1.789 3.113; H 0.489 -3.521 3.477; H 1.680 -2.912 2.313"}}, {"species": "Fe(iPr-fmd)", "name": "(N,N'-diisopropylformamidinato)iron", "formula": "C7H15FeN2", "spin": "quartet", "⟨S²⟩_in_ωB97M-V": 4.07, "spins_tried": ["doublet", "quartet", "sextet"], "electronic_energies_of_other_low_spins_over_this_one_kJ_per_mol": {"sextet": {"ωB97M-V": 1.2, "PBE0-D3(BJ)": -27.8, "r²SCAN-D4": -17.7, "ωB97M(2)": -10.7}}, "starts_relaxed": {"by the learned potential": 74, "by DFT, until clearly higher": 3}, "in_PBE0-D3(BJ)": {"bonds_to_the_centre": [{"ligand": "iPr-fmd", "count": 1, "binds": "by 2 of its 2 possible donor atoms", "distances_Å": {"Fe–N": [2.015, 2.015]}, "sum_of_those_bonds'_orders": 0.77, "ligand's_intrinsic_charge_e": -0.57}], "angles_degrees": {"N–Fe–N": [68]}, "centre's_charge_e": {"intrinsic": 0.57, "Bader": 0.63}, "centre's_intrinsic_spin_population": 2.91, "dipole_moment_D": 0.88, "highest_filled_level_eV": -4.12, "orbital_gap_eV": 2.44, "zero_point_energy_kJ_per_mol": 565.5, "entropy_at_298_K_J_per_mol_K": 474, "strongest_harmonic_infrared_bands_[cm⁻¹,km/mol]": [[1373, 154], [1608, 727], [3008, 214], [3120, 134], [3130, 107]], "atoms_Å": "Fe 0.000 0.000 0.000; C 1.322 2.850 -2.385; C 2.227 1.970 -1.536; C 2.974 0.963 -2.399; N 1.458 1.288 -0.525; C 1.666 1.482 0.759; N 0.908 0.815 1.603; C 1.050 0.951 3.031; C 1.429 -0.384 3.654; C -0.235 1.493 3.640; H 1.890 3.371 -3.158; H 0.560 2.238 -2.874; H 0.812 3.591 -1.767; H 2.967 2.614 -1.040; H 3.559 1.464 -3.173; H 3.646 0.355 -1.792; H 2.263 0.293 -2.889; H 2.444 2.175 1.114; H 1.858 1.669 3.238; H 1.537 -0.298 4.737; H 0.653 -1.125 3.446; H 2.367 -0.754 3.238; H -1.062 0.810 3.432; H -0.486 2.465 3.215; H -0.144 1.598 4.723"}}, {"species": "iPr-fmd", "name": "the neutral radical of the N,N'-diisopropylformamidinato ligand", "formula": "C7H15N2", "smiles": "CC(C)[N]C=NC(C)C", "spin": "doublet", "⟨S²⟩_in_ωB97M-V": 0.785}], "notes_on_the_results": {"doubts": ["In ωB97M-V, Fe(iPr-fmd) is a mixture of spins (⟨S²⟩ is 4.07, against 3.75 for a pure quartet), and its energy isn't corrected for that.", "The methods disagree on the spin of Fe(iPr-fmd): the sextet is lower in PBE0-D3(BJ) and r²SCAN-D4 and ωB97M(2). Every value is for the quartet."]}, "run_times": ["search over shapes, conformers and spins, with the learned potential OrbMol-v2, 3 runs (24 to 49 atoms): 85 to 2,248 s each on 4 vCPUs (AMD EPYC).", "PBE0-D3(BJ) relaxations and vibrations, in the DFT code (49 atoms): 4,886 s on 32 vCPUs (AMD EPYC).", "single points in four functionals, with PBE0's charges and bond orders, in the DFT code, 2 runs (49 atoms): 708 to 833 s each on 32 vCPUs (AMD EPYC).", "PBE0-D3(BJ) relaxations and vibrations, in the DFT code, 2 runs (24 to 25 atoms): 159 to 2,304 s each on 8 vCPUs (AMD EPYC).", "single points in four functionals, with PBE0's charges and bond orders, in the DFT code, 3 runs (24 to 25 atoms): 88 to 1,172 s each on 8 vCPUs (AMD EPYC).", "PBE0-D3(BJ) single points of the two unrelaxed fragments, in the DFT code (25 atoms): 46 s on 16 vCPUs (AMD EPYC)."]}